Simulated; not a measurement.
{"series": "The residual resistivity of Cu (fcc) with S on sites of Cu", "what_changes": "their number", "about": "These values are gathered from the members' own records, and the series may have further members that aren't given here. A pair of members is compared in the methods that have both. The methods disagree on it if two put it in opposite orders, each by more than any stated margin, and it's otherwise too close to tell if one is within that margin. Signs are counted likewise. A percentage is null where the mean size is within the margin. Agreement between methods doesn't show that they're right.", "quantities": [{"quantity": "the residual resistivity, in µΩ·cm", "methods_and_checks": ["The Kubo–Greenwood formula on plane-wave DFT in VASP, with our own extrapolation from an added scattering rate η to none, in three random supercells of about 200 sites, with their atoms at rest after relaxations by a learned potential and then PBEsol. The cells' scatter leaves a value unsure by several per cent or more, in all the methods alike, so close members' order is unsure. We didn't calculate whether a crystal would hold so much disorder. We compared about 680 of our results with about 3 defects for each 100 sites, in PBEsol, with the dilute limit by another method and program, which they needn't match exactly. In hosts with ample carriers, about 530 defects with no spin gave a median of 0.99 times that limit, with four fifths between 0.78 and 1.22 times, and all between 0.3 and 2.5. Another 70 weak scatterers, whose limit is under 5 µΩ·cm, gave 0.8 to 2.3 times, and 34 that were run with spin 0.2 to 1.9. In semimetals and other hosts with few carriers, 46 gave 0.1 to 3.3 times. That leaves out the cases that we call unresolved and ten whose guests lay in another place, and no larger amount was compared. The functionals share these errors, so their spread is no bound on them. This method narrowly passed its lab check on crystals. r²SCAN (or PBEsol, for three with moments) was off by a factor of 1.32 on average, where our limit for passing is 1.35, against the measured residual resistivities of 21 crystals with 2 to 26% of vacancies or solutes. It gave 0.6 to 1.3 times the measured value, but 3.5 times for one nitride whose perfect crystal is unstable. It put in the right order all ten pairs that differ only in amount, and whose measured values differ by over 20%. None had interstitials or exchanged atoms, and none was of NiAl, TiN, Ru, Mo, Rh or Ir."], "members": [{"member": "2.9 for each 100 of all its sites", "r²SCAN": 22.2, "PBEsol": 21.9, "LDA": 21.9}, {"member": "5.8 for each 100 of all its sites", "r²SCAN": 52.5, "PBEsol": 50.7, "LDA": 50.6}, {"member": "12.0 for each 100 of all its sites", "r²SCAN": 123.0, "PBEsol": 116.0, "LDA": 115.0}], "agreement": {"margin": 2.0, "all methods": {"on_each_member's_sign": {"agree": 3, "disagree": 0}, "on_each_pair's_order": {"agree": 3, "disagree": 0}}, "PBEsol against r²SCAN": {"on_each_member's_sign": {"agree": 3, "disagree": 0}, "on_each_pair's_order": {"agree": 3, "disagree": 0}, "mean_difference": -3.03, "mean_absolute_difference_as_percent_of_the_mean_size": 4.6, "mean_absolute_difference_in_changes_between_members_as_percent_of_their_mean_size": 6.6}, "LDA against r²SCAN": {"on_each_member's_sign": {"agree": 3, "disagree": 0}, "on_each_pair's_order": {"agree": 3, "disagree": 0}, "mean_difference": -3.4, "mean_absolute_difference_as_percent_of_the_mean_size": 5.2, "mean_absolute_difference_in_changes_between_members_as_percent_of_their_mean_size": 7.6}}}]}